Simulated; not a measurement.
{"formula": "Pu2C2Br", "space_group": "C2/c", "property": "magnetic ground state among collinear orders", "method": {"name": "r²SCAN", "program": "dft", "known_error": "On compounds of Ce, Yb and the actinides in our tests, it told rightly whether a magnet has a net moment or is an antiferromagnet in 29 of 41, and gave moments to 30 of 43 that have no magnetic order."}, "notes": ["The moments are spins alone, and a site's is that within a sphere whose radius is about 0.4 of its atom's shortest bond.", "The values with spin–orbit coupling rest on a further run, with no atom moved and the spins started along c. All the others leave it out. A small change in an actinide's spin doesn't show that the coupling matters little.", "A partly filled 5f shell has several states in r²SCAN, and a calculation can end in one that is up to 0.1 eV per atom above the lowest, with another gap and another ranking of the magnetic orders. In our tests, r²SCAN's volumes for metals with moments on plutonium ran from 6% too small to 10% too large.", "The moments on plutonium are the spins alone, without the orbital moment, which opposes the spin and is usually as large or larger. The real moments on plutonium, and their order, may be quite different, and in many such metals they vanish. With five 5f electrons plutonium's real moment is about 1 μB at most, and with six it is zero, so a larger spin here doesn't mean a larger real moment.", "The fillings of the 5f orbitals in these states weren't compared, so some of the difference between them may not be a coupling of the spins.", "DFT can miss strong correlation in the 5f bands of plutonium, so the real states at the Fermi level may be quite different.", "r²SCAN can give a metal moments that are too large, or that the real one lacks, and can choose the wrong order."], "caution": "Some of these results are doubtful; see the notes after them.", "structure": {"cell": {"a": 15.235, "b": 3.985, "c": 6.42, "beta": 100.62}, "sites": [["Pu", "8f", 0.1532, 0.1815, 0.1513], ["C", "8f", 0.2217, 0.3681, 0.5282], ["Br", "4e", 0, 0.7043, 0.25]], "relaxed_in": "r²SCAN", "starting_structure": "a calculated one, made by putting other elements into a structure from the Materials Project or the Crystallography Open Database and relaxing it with the learned potential PET-OMat"}, "values": {"magnetic_order": "antiferromagnetic", "kind_of_order_is_decided_in_this_method": true, "net_moment_μB_per_formula_unit": 0.0, "site_moments_μB": {"Pu": [4.31, -4.31], "C": [0.05, -0.05]}, "with_spin_orbit": {"sizes_of_spin_moments_μB": {"Pu": 4.09}}, "without_it_on_the_same_k_points": {"sizes_of_spin_moments_μB": {"Pu": 4.31}}, "list_of_orders": [{"order": "spins opposed in half of the Pu–Pu pairs at 3.55 Å, none at 3.57 Å, all at 4.97 Å, all at 6.34 Å, none at 6.42 Å, none at 6.45 Å and all at 6.49 Å", "energy_meV_per_magnetic_atom": -83}, {"order": "spins opposed in half of the Pu–Pu pairs at 3.55 Å, none at 3.57 Å, none at 4.97 Å, none at 6.34 Å, none at 6.42 Å, all at 6.45 Å and all at 6.49 Å", "energy_meV_per_magnetic_atom": -81}, {"order": "the ground state's order (spins opposed in all of the Pu–Pu pairs at 3.55 Å, none at 3.57 Å, all at 4.97 Å, all at 6.34 Å, none at 6.42 Å, all at 6.45 Å and none at 6.49 Å)", "energy_meV_per_magnetic_atom": -79}, {"order": "spins opposed in all of the Pu–Pu pairs at 3.55 Å, none at 3.57 Å, none at 4.97 Å, none at 6.34 Å, none at 6.42 Å, none at 6.45 Å and none at 6.49 Å", "energy_meV_per_magnetic_atom": -74}, {"order": "parallel spins", "energy_meV_per_magnetic_atom": 0}]}, "ground_state": {"method": "r²SCAN", "program": "dft", "energy_above_hull_meV_per_atom": 0}, "notes_on_the_results": {"notes": ["By their coarse meshes of k-points, the list's energies can be several meV off.", "Spins are parallel out to 3.52 Å, and opposed in all of the Pu–Pu pairs at 3.59 Å and in all at 3.86 Å. The spins form alternating (100) layers, 2.9 to 4.6 Å apart. The pairs that Br bridges at over 140° are Pu–Br–Pu at 6.28 Å (164°) and 6.44 Å (177°), all opposed.", "This is the lowest state found from 12 collinear starts. The list's distances and energies, per Pu, are from rougher runs with fewer k-points, on the structure relaxed from parallel spins. With the two compared states relaxed and with the full k-points, this state lies 97 meV per Pu below parallel spins. The order that is lowest in the list ends 2.7 meV per Pu above this one. The list leaves out further states, from −26 up."]}}